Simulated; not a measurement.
{"formula": "Ag3SbTe4", "space_group": "C2/m", "property": "relaxed structure and formation energy", "method": {"name": "r²SCAN+rVV10", "program": "dft", "known_error": "On compounds with a large volume per atom in our tests, it missed measured formation enthalpies by 0.06 eV per atom and volumes by 1.7% on average. Its competing phases and elements may have used any of our builds. Put on one zero, their energies agreed within 0.13 meV per atom in nine of ten, but about one magnetic run in fifty ended in another state."}, "notes": ["A learned potential took the relaxation's first steps, and DFT finished it. No distortion of lower symmetry was looked for, except any that an order of spins or orbitals brings, so the crystal may be unstable against one.", "The values with spin–orbit coupling rest on a further run, with no atom moved. All the others leave it out.", "The hull is built from a list of measured and predicted phases of these elements, in the same method. Most of those were relaxed by a learned potential and then loosely by DFT, which in a few left the potential's cell as it was.", "In our tests the cohesive energies of 22 transition metals missed by 0.4 eV per atom on average, and a compound carries its elements' errors in proportion.", "The states at the Fermi level are averaged over about 0.1 eV.", "A label such as Ag1 counts that element's sites, in the structure's order.", "The formation energy is relative to fcc Ag, rhombohedral Sb and trigonal Te."], "caution": "Some of these results are doubtful; see the notes after them.", "structure": {"cell": {"a": 11.75, "b": 8.359, "c": 4.264, "beta": 90.61}, "sites": [["Ag", "2a", 0, 0, 0], ["Ag", "4f", 0.25, 0.25, 0.5], ["Sb", "2b", 0, 0.5, 0], ["Te", "4h", 0, 0.2413, 0.5], ["Te", "4i", 0.2449, 0, 0.9336]], "relaxed_in": "r²SCAN+rVV10", "before_relaxation": {"source": "a calculated one from the Alexandria database", "space_group": "C2/m", "cell": {"a": 11.821, "b": 8.486, "c": 4.348, "beta": 91}, "sites": [["Ag", "2a", 0, 0, 0], ["Ag", "4f", 0.25, 0.25, 0.5], ["Sb", "2b", 0, 0.5, 0], ["Te", "4h", 0, 0.2429, 0.5], ["Te", "4i", 0.2435, 0, 0.9172]]}}, "values": {"formation_energy_eV_per_atom": -0.065, "energy_above_hull_meV_per_atom": 22, "cohesive_energy_eV_per_atom": 2.86, "band_gap_eV": 0.0, "states_at_fermi_level_per_eV_per_atom": 0.4, "unenhanced_sommerfeld_coefficient_mJ_per_K2_per_mol_of_atoms": 0.94, "density_g_per_cm3": 7.58, "volume_Å3_per_atom": 26.17, "magnetic_order": "none", "formation_energy_with_spin_orbit_eV_per_atom": -0.06, "band_gap_with_spin_orbit_eV": 0.0, "states_at_fermi_level_with_spin_orbit_per_eV_per_atom": 0.41, "dimensions_of_bonding": 3, "is_polar": false, "nearest_neighbours_Å": {"Ag–Te": 2.79, "Sb–Te": 3.01}, "neighbours": {"Ag1": "6 Te (2 at 2.89 and 4 at 2.94 Å) [AgTe₆ octahedron, angles 85 to 95°]", "Ag2": "6 Te (2 at 2.79, 2 at 2.94 and 2 at 3.19 Å) [AgTe₆ octahedron, uneven bonds]", "Sb": "6 Te (2 at 3.01 and 4 at 3.04 Å) [SbTe₆ octahedron, angles 87 to 93°]", "Te1": "4 Ag at 2.94 Å and 2 Sb at 3.04 Å", "Te2": "5 Ag (2 at 2.79, 1 at 2.89 and 2 at 3.19 Å) and 1 Sb at 3.01 Å"}, "lowest_mixture_of_other_formulas": [{"formula": "Ag2Te", "space_group": "P2_1/c", "share_of_atoms": 0.531, "formation_energy_eV_per_atom": -0.081, "structure_is_from": "the Materials Project"}, {"formula": "AgSb6Te10", "space_group": "R-3m", "share_of_atoms": 0.354, "formation_energy_eV_per_atom": -0.124, "structure_is_by_analogy": true}, {"formula": "Te", "share_of_atoms": 0.115}], "energy_above_that_mixture_meV_per_atom": 22}, "notes_on_the_results": {"notes": ["Through its 6 Te, Ag1 shares edges with 10 Ag and 2 Sb, and corners with 6 Sb. Through its 6 Te, Ag2 shares edges with 8 Ag and 4 Sb, and corners with 6 Ag (Ag–Te–Ag 172 to 177°). Through its 6 Te, Sb shares edges with 10 Ag and 2 Sb, and corners with 6 Ag.", "Learned potentials relaxed some other structures of this formula and put them higher, and DFT didn't calculate them, so one may still be lower.", "No lower state came from starting with parallel spins."]}, "run_times": {"relaxation_and_ground_state": ["The learned potential PET-MAD, first guess at the structure, which DFT may not use (8 atoms): 13 s on 4 vCPUs (Intel Xeon).", "r²SCAN+rVV10 single point, 4 runs (8 atoms): from 15 s (48 k-points, spin-polarised) to 33 s (144 k-points, spin-polarised, light settings) on 4 vCPUs, summing to 85 s.", "r²SCAN+rVV10 single point (8 atoms, 144 k-points, spin-polarised, light settings): 21 s on 16 vCPUs (Intel Xeon).", "r²SCAN+rVV10 relaxation (8 atoms, 175 k-points, 7 steps): 26 s on 4 vCPUs (AMD EPYC 9R45).", "r²SCAN+rVV10 relaxation (8 atoms, 432 k-points, 5 steps): 13 s on 16 vCPUs (AMD EPYC).", "r²SCAN+rVV10 single point with band energies (8 atoms, 240 k-points, bands at 271 k-points): 3 s on one H100 GPU.", "r²SCAN+rVV10 single point with density of states (8 atoms, 96 k-points, 768-point k-mesh for the density of states): 41 s on 4 vCPUs (Intel Xeon Platinum 8488C).", "r²SCAN+rVV10+SOC single point with density of states (8 atoms, 96 k-points, 768-point k-mesh for the density of states): 34 s on 16 vCPUs (AMD EPYC).", "Together these used 29 vCPU-minutes and 3 s of an H100."]}}